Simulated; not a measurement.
{"property": "hyperfine couplings of a paramagnetic defect, as ESR and ENDOR would see them", "host": "α-Al₂O₃", "formula": "Al2O3", "defect": "C on a site of O next to Y on a site of Al", "symbol": "C_O–Y_Al", "charge": 0, "spin_S": "1", "method": "Every coupling is calculated by DFT, and not measured, in the plane-wave PAW program VASP 6.6.1 (a patched build), with the tensors as in Szász, Hornos, Marsman and Gali (Phys. Rev. B 88, 075202). Each is under its method's name: the screened hybrid HSE06; DD-PBE0, an unscreened hybrid with a share of 1/ε∞ = 0.322 of exact exchange (with ε∞ from r²SCAN in our DFT code); the meta-GGA r²SCAN; or the GGA PBEsol. With less exact exchange a trapped carrier tends to spread further. The cell has 190 sites, on r²SCAN's lattice from our DFT code, with the Γ point alone, a cutoff of 400 eV and the PAW files Al_GW, C, O and Y_sv. The starting structure and the spin came from an earlier search over sites, shapes and spins, in r²SCAN and HSE06 in our DFT code. HSE06 relaxed it at that spin, aiming at forces under 0.05 eV/Å. Each method was then made self-consistent at that one structure and spin, from HSE06's orbitals. The contact term includes VASP's perturbative term for the core's polarisation at C and O, which VASP finds with a GGA's potential in every method. It leaves out the frozen core's polarisation at Al and Y. The calculation is scalar-relativistic, with no spin–orbit coupling, and so has no g shift and no orbital term. It has no vibrations either. Nuclear spins, moments and abundances are from EasySpin's table, after Stone (IAEA INDC(NDS)-0658 and 0650).", "lab_check": "For nuclei other than transition-metal guests' own, the method passed its check against 73 measured couplings of 45 centres: HSE06's median error in a coupling's size was 7%, with 65 within 30%. DD-PBE0's was 7%, r²SCAN's 10% and PBEsol's 19%. HSE06's median error in 16 measured quadrupole couplings' sizes was 8%, and 58 of 71 centres had the point group of their source's model. Signs weren't checked, and many of the measured values were read from abstracts or from others' tables. Another 8 measured centres have no finished calculation.", "known_error": "In tests in HSE06 on a few centres, the largest coupling of the atom with the most spin changed by up to 7% in a cell twice as large (5 centres, in SiC, AlN, Si₃N₄ and HfO₂), by up to 3% with a higher cutoff and finer grids (9 centres), and by under 1% when relaxed further (10). In the first two of those tests, weaker couplings changed by up to 11% and 6%. All of those were at the Γ point. For five more centres in smaller cells of InGaZnO₄, In₂O₃ and ZnO, three of them at a mean-value point, the higher cutoff and finer grids changed none by over 4%. In narrower gaps the spin reaches further, and the errors are larger: for Se⁺ in Si, in PBEsol, 512 sites on a mesh changed the nearest Si's coupling by about 20%, and a weaker one by over a factor of two. Each PAW file was tested on a few small radicals or free ions, against all-electron X2C in PySCF in the same functional, with the coupling's operator by our own code. Each isotope below has VASP's error in a for the worst test with s-like spin, and for the worst with pure p or d spin, whose a comes from polarisation alone, where there was such a test. Those errors are percentages of the all-electron HSE06 value, and a positive one lies on the side away from zero. With p or d spin, much of r²SCAN's and PBEsol's difference from HSE06 in a is this error in the core's treatment, so b and the atoms' spins compare the functionals more fairly. The field gradients weren't tested in that way. Quadrupole couplings of B, Zn, Ga, Ge and In may be somewhat off. Searching 61 defects again, with three times the random moves, found a lower state at 7 of their 183 stable charges (4%).", "definitions": "Couplings are for H = S·A·I, with the state's whole spin S, and include the sign of the isotope's magnetic moment. The isotropic part a is the contact term. The axial part b is half of the dipolar principal value of largest size, so an axial tensor has a + 2b along its axis and a − b across it. At g = 2, 28.0 MHz splits a line by 1 mT. Vzz is the electric field gradient's principal value of largest size, and η is |Vxx − Vyy|/|Vzz|. In the methods other than HSE06, b and Vzz are from the principal values whose axes lie nearest to HSE06's. An atom's spin is the net spin, in electrons, of all the space that is nearer to it than to any other atom, so a vacancy's is shared among its neighbours. The parts by angular momentum are those within its PAW sphere, which misses much of a diffuse orbital and can take in some of a neighbour's. Places are in Å from the defect's middle. They and the axes are in the Cartesian frame of the primitive cell below. A small v is a vacancy.", "notes": ["Another state, with S = 0, was relaxed too, and in HSE06 lies 0.18 eV above this one.", "The quadrupole coupling of Al may be somewhat too small, through its PAW file."], "structure_in_HSE06": {"in_words": "One C lies on a 4-fold site of O, with 3 Al at 1.93 to 2.10 Å and 1 Y at 2.35 Å. One Y lies 0.32 Å from a 6-fold site of Al, with 5 O at 2.06 to 2.33 Å and 1 C at 2.35 Å. Those two atoms are 2.35 Å apart.", "atoms_as_element_x_y_z_spin": ["C -0.37 0.71 -0.86 1.48", "Y 0.37 -0.71 0.86 0.07", "Al 0.44 2.17 0.12 0.01", "Al -2.13 0.59 -1.71 0.05", "O 1.26 1.05 1.48 0.00", "O 1.42 -2.40 1.41 0.01", "O -1.62 -0.85 1.40 0.01", "Al 0.30 -0.81 -2.15 0.06", "O 1.85 -0.80 -0.86 0.05", "O -0.46 -2.06 -0.86 0.03"]}, "spin_on_all_atoms_by_element": {"HSE06": {"Al": 0.12, "C": 1.48, "O": 0.33, "Y": 0.07}, "DD-PBE0": {"Al": 0.12, "C": 1.49, "O": 0.31, "Y": 0.07}, "r²SCAN": {"Al": 0.11, "C": 1.47, "O": 0.35, "Y": 0.07}, "PBEsol": {"Al": 0.13, "C": 1.39, "O": 0.4, "Y": 0.07}}, "isotopes": {"¹³C": {"I": "1/2", "γ/2π_MHz/T": 10.708, "natural_abundance_percent": 1.07, "tests_on_radicals": {"with s-like spin": {"all_electron_a_in_HSE06_MHz": 288, "VASP's_error_percent": {"HSE06": 1, "r²SCAN": 9, "PBEsol": 5}}, "with pure p spin": {"all_electron_a_in_HSE06_MHz": 83.2, "VASP's_error_percent": {"HSE06": 5, "r²SCAN": 40, "PBEsol": 19}}, "VASP's_error_in_b_in_HSE06_percent": 3}}, "⁸⁹Y": {"I": "1/2", "γ/2π_MHz/T": -2.095, "natural_abundance_percent": 100.0, "tests_on_radicals": {"with pure d spin": "none", "with s-like spin": {"all_electron_a_in_HSE06_MHz": -782, "VASP's_error_percent": {"HSE06": 3, "r²SCAN": 4, "PBEsol": 3}}, "VASP's_error_in_b_in_HSE06_percent": 8}}, "²⁷Al": {"I": "5/2", "γ/2π_MHz/T": 11.103, "Q_barn": 0.1466, "natural_abundance_percent": 100.0, "tests_on_radicals": {"with s-like spin": {"all_electron_a_in_HSE06_MHz": 640, "VASP's_error_percent": {"HSE06": -1, "r²SCAN": -5, "PBEsol": 0}}, "with pure p spin": {"all_electron_a_in_HSE06_MHz": -118, "VASP's_error_percent": {"HSE06": 4, "r²SCAN": 11, "PBEsol": -4}}, "VASP's_error_in_b_in_HSE06_percent": 0}}, "¹⁷O": {"I": "5/2", "γ/2π_MHz/T": -5.774, "Q_barn": -0.0256, "natural_abundance_percent": 0.038, "tests_on_radicals": {"with s-like spin": {"all_electron_a_in_HSE06_MHz": -275, "VASP's_error_percent": {"HSE06": 3, "r²SCAN": 15, "PBEsol": 6}}, "with pure p spin": {"all_electron_a_in_HSE06_MHz": -58.8, "VASP's_error_percent": {"HSE06": 5, "r²SCAN": 69, "PBEsol": 19}}, "VASP's_error_in_b_in_HSE06_percent": 2}}}, "about_the_shells": "No symmetry was imposed on the runs. The approximate point group has those of the crystal's operations that keep the nearby atoms within 0.07 Å (0.2 Å in a flexible network, if its bonds match), and the main spins and their couplings within 15%, in HSE06 or on a mesh if one was run. Spins and tensors are averaged over it, since the supercell and its k-point often have less symmetry than the defect. Where they split like nuclei by more than that, the group found is too low. A shell is the nuclei of one element that lie about as far from the defect's middle and whose principal values match within about 5% of the largest, by symmetry or by chance. Its values are their mean, and its place, neighbours and axis are those of one of them. Only the defect's own atoms, those with the most spin and the most strongly coupled are given, and none that lies nearly as close to the defect's image in the next cell. The values are for one frozen structure, whose spin can be gathered on fewer atoms than ESR finds. A real centre that hops or tunnels between like distortions shows their average, and one on another of the host's sites may differ.", "approximate_point_group": "C1", "shells": [{"nucleus": "¹³C", "count": 1, "role": "the defect's own and the one with the most spin in HSE06", "place_Å": "-0.37 0.71 -0.86", "neighbours": "3 Al at 1.93 to 2.10 Å and 1 Y at 2.35 Å", "spin_on_each_atom": {"HSE06": 1.478, "DD-PBE0": 1.494, "r²SCAN": 1.473, "PBEsol": 1.393}, "spin_in_its_sphere_in_HSE06": {"s": 0.035, "p": 0.764}, "isotropic_a_MHz": {"HSE06": 28.6, "DD-PBE0": 29.9, "r²SCAN": 82.6, "PBEsol": 34.7}, "core's_part_of_a_in_HSE06_MHz": -78.5, "axial_b_MHz": {"HSE06": -35.0, "DD-PBE0": -35.2, "r²SCAN": -35.3, "PBEsol": -32.5}, "principal_values_in_HSE06_MHz": [67.4, 59.8, -41.3], "axis_of_b_in_HSE06": "0.57 0.56 0.60"}, {"nucleus": "⁸⁹Y", "count": 1, "role": "the defect's own", "place_Å": "0.37 -0.71 0.86", "from_the_nearest_atom_with_the_most_spin_Å": 2.35, "neighbours": "5 O at 2.06 to 2.33 Å and 1 C at 2.35 Å", "spin_on_each_atom": {"HSE06": 0.071, "DD-PBE0": 0.07, "r²SCAN": 0.069, "PBEsol": 0.074}, "spin_in_its_sphere_in_HSE06": {"s": 0.011, "p": 0.055, "d": 0.066, "f": 0.015}, "isotropic_a_MHz": {"HSE06": -31.7, "DD-PBE0": -32.2, "r²SCAN": -31.1, "PBEsol": -29.4}, "axial_b_MHz": {"HSE06": -4.94, "DD-PBE0": -4.94, "r²SCAN": -5.12, "PBEsol": -5.06}, "principal_values_in_HSE06_MHz": [-41.6, -26.9, -26.6], "axis_of_b_in_HSE06": "-0.44 0.67 -0.60"}, {"nucleus": "²⁷Al", "count": 1, "place_Å": "0.30 -0.81 -2.15", "from_the_nearest_atom_with_the_most_spin_Å": 2.1, "neighbours": "5 O at 1.84 to 2.02 Å and 1 C at 2.10 Å", "spin_on_each_atom": {"HSE06": 0.058, "DD-PBE0": 0.058, "r²SCAN": 0.053, "PBEsol": 0.056}, "spin_in_its_sphere_in_HSE06": {"s": 0.007, "p": 0.018, "d": 0.013}, "isotropic_a_MHz": {"HSE06": 30.8, "DD-PBE0": 31.2, "r²SCAN": 28.3, "PBEsol": 32.0}, "axial_b_MHz": {"HSE06": 5.64, "DD-PBE0": 5.71, "r²SCAN": 5.37, "PBEsol": 5.3}, "principal_values_in_HSE06_MHz": [42.1, 25.3, 25.0], "axis_of_b_in_HSE06": "-0.26 0.73 0.63", "quadrupole_coupling_eQVzz/h_MHz": {"HSE06": -3.98, "DD-PBE0": -3.96, "r²SCAN": -3.99, "PBEsol": -4.18}, "η_in_HSE06": 0.64}, {"nucleus": "²⁷Al", "count": 1, "place_Å": "-2.13 0.59 -1.71", "from_the_nearest_atom_with_the_most_spin_Å": 1.96, "neighbours": "5 O at 1.86 to 1.99 Å and 1 C at 1.96 Å", "spin_on_each_atom": {"HSE06": 0.046, "DD-PBE0": 0.046, "r²SCAN": 0.041, "PBEsol": 0.045}, "spin_in_its_sphere_in_HSE06": {"s": 0.005, "p": 0.013, "d": 0.012}, "isotropic_a_MHz": {"HSE06": 19.4, "DD-PBE0": 20.1, "r²SCAN": 14.3, "PBEsol": 17.7}, "axial_b_MHz": {"HSE06": 4.75, "DD-PBE0": 4.82, "r²SCAN": 4.4, "PBEsol": 4.41}, "principal_values_in_HSE06_MHz": [28.9, 15.2, 14.2], "axis_of_b_in_HSE06": "0.82 0.17 0.55", "quadrupole_coupling_eQVzz/h_MHz": {"HSE06": -8.74, "DD-PBE0": -8.76, "r²SCAN": -8.76, "PBEsol": -8.82}, "η_in_HSE06": 0.22}, {"nucleus": "²⁷Al", "count": 1, "place_Å": "0.44 2.17 0.12", "from_the_nearest_atom_with_the_most_spin_Å": 1.93, "neighbours": "5 O at 1.85 to 2.03 Å and 1 C at 1.93 Å", "spin_on_each_atom": {"HSE06": 0.011, "DD-PBE0": 0.01, "r²SCAN": 0.005, "PBEsol": 0.013}, "spin_in_its_sphere_in_HSE06": {"s": -0.005, "p": -0.004, "d": 0.006}, "isotropic_a_MHz": {"HSE06": -25.3, "DD-PBE0": -26.1, "r²SCAN": -30.2, "PBEsol": -23.5}, "axial_b_MHz": {"HSE06": 1.51, "DD-PBE0": 1.51, "r²SCAN": 1.28, "PBEsol": 1.46}, "principal_values_in_HSE06_MHz": [-27.3, -26.3, -22.3], "axis_of_b_in_HSE06": "0.53 0.36 0.77", "quadrupole_coupling_eQVzz/h_MHz": {"HSE06": -11.9, "DD-PBE0": -12.0, "r²SCAN": -11.9, "PBEsol": -11.7}, "η_in_HSE06": 0.35}, {"nucleus": "¹⁷O", "count": 1, "place_Å": "1.25 0.61 -2.96", "from_the_nearest_atom_with_the_most_spin_Å": 2.65, "neighbours": "4 Al at 1.85 to 1.97 Å", "spin_on_each_atom": {"HSE06": 0.047, "DD-PBE0": 0.045, "r²SCAN": 0.048, "PBEsol": 0.053}, "spin_in_its_sphere_in_HSE06": {"s": 0.004, "p": 0.033}, "isotropic_a_MHz": {"HSE06": -15.4, "DD-PBE0": -15.7, "r²SCAN": -16.6, "PBEsol": -14.3}, "core's_part_of_a_in_HSE06_MHz": 2.66, "axial_b_MHz": {"HSE06": -3.75, "DD-PBE0": -3.68, "r²SCAN": -3.99, "PBEsol": -4.11}, "principal_values_in_HSE06_MHz": [-22.9, -11.7, -11.6], "axis_of_b_in_HSE06": "-0.62 0.05 0.78", "quadrupole_coupling_eQVzz/h_MHz": {"HSE06": 2.17, "DD-PBE0": 2.18, "r²SCAN": 2.06, "PBEsol": 2.02}, "η_in_HSE06": 0.44}, {"nucleus": "¹⁷O", "count": 1, "place_Å": "1.85 -0.80 -0.85", "from_the_nearest_atom_with_the_most_spin_Å": 2.69, "neighbours": "3 Al at 1.83 to 2.02 Å and 1 Y at 2.26 Å", "spin_on_each_atom": {"HSE06": 0.052, "DD-PBE0": 0.05, "r²SCAN": 0.053, "PBEsol": 0.06}, "spin_in_its_sphere_in_HSE06": {"s": 0.003, "p": 0.04}, "isotropic_a_MHz": {"HSE06": -12.6, "DD-PBE0": -13.0, "r²SCAN": -13.8, "PBEsol": -10.9}, "core's_part_of_a_in_HSE06_MHz": 3.24, "axial_b_MHz": {"HSE06": -4.43, "DD-PBE0": -4.32, "r²SCAN": -4.68, "PBEsol": -4.87}, "principal_values_in_HSE06_MHz": [-21.4, -8.15, -8.1], "axis_of_b_in_HSE06": "0.86 -0.51 0.02", "quadrupole_coupling_eQVzz/h_MHz": {"HSE06": 2.78, "DD-PBE0": 2.8, "r²SCAN": 2.67, "PBEsol": 2.59}, "η_in_HSE06": 0.76}, {"nucleus": "¹⁷O", "count": 1, "place_Å": "-1.34 1.90 -3.00", "from_the_nearest_atom_with_the_most_spin_Å": 2.63, "neighbours": "4 Al at 1.85 to 1.99 Å", "spin_on_each_atom": {"HSE06": 0.048, "DD-PBE0": 0.046, "r²SCAN": 0.052, "PBEsol": 0.058}, "spin_in_its_sphere_in_HSE06": {"s": 0.003, "p": 0.037}, "isotropic_a_MHz": {"HSE06": -10.9, "DD-PBE0": -11.3, "r²SCAN": -12.1, "PBEsol": -9.62}, "core's_part_of_a_in_HSE06_MHz": 3.13, "axial_b_MHz": {"HSE06": -4.16, "DD-PBE0": -4.03, "r²SCAN": -4.53, "PBEsol": -4.76}, "principal_values_in_HSE06_MHz": [-19.3, -6.88, -6.67], "axis_of_b_in_HSE06": "0.39 -0.44 0.81", "quadrupole_coupling_eQVzz/h_MHz": {"HSE06": 2.53, "DD-PBE0": 2.57, "r²SCAN": 2.38, "PBEsol": 2.22}, "η_in_HSE06": 0.37}], "zero_field_splitting": {"about": "It's for H = D(Sz² − S(S+1)/3) + E(Sx² − Sy²), and has only the electrons' magnetic dipole interaction, in one spin-polarised determinant. That leaves out spin–orbit coupling, which matters beside heavier atoms, or where two spins share one atom or a diatomic. It isn't corrected for spin contamination, which can change it by tens of per cent. A D or an E under about 150 MHz can be wholly the supercell's, and where E is near D/3, D's sign means little. Unless symmetry makes it zero, a small E beside a large D is rough, and is given only as a bound. It missed its check against 8 measured centres in diamond, SiC and h-BN: HSE06's median error in D's size was 42%, with 6 too large, and PBEsol's was 23%.", "D_MHz": {"HSE06": 21410, "DD-PBE0": 21854, "r²SCAN": 22369, "PBEsol": 18748}, "size_of_E_MHz": {"HSE06": "under 270", "DD-PBE0": "under 270", "r²SCAN": "under 290", "PBEsol": "under 240"}, "axis_in_HSE06": "0.58 0.56 0.60"}, "agreement_between_methods": {"about": "Each is against HSE06. The overlap is 1 − Σ|s − s′|/Σ(|s| + |s′|) over all atoms, and is 1 where their spins are the same. The counts and the mean are over the shells above that have a principal value of 5 MHz or more in HSE06, and the mean is of the changes' sizes, in the principal value whose axis lies nearest to that of HSE06's largest.", "DD-PBE0": {"overlap_of_the_atoms'_spins": 0.99, "shells_with_the_same_sign_of_a": "8 of 8", "same_strongest_shell": true, "mean_change_in_the_largest_principal_value_percent": 2}, "r²SCAN": {"overlap_of_the_atoms'_spins": 0.99, "shells_with_the_same_sign_of_a": "8 of 8", "same_strongest_shell": true, "mean_change_in_the_largest_principal_value_percent": 19}, "PBEsol": {"overlap_of_the_atoms'_spins": 0.96, "shells_with_the_same_sign_of_a": "8 of 8", "same_strongest_shell": true, "mean_change_in_the_largest_principal_value_percent": 4}}, "host_crystal": {"space_group": "R-3c", "primitive_cell_Å": ["-4.7596 0.0000 0.0000", "2.3798 -4.1219 0.0000", "-2.3798 1.3740 4.3321"], "supercell_matrix": [[-2, -3, -1], [0, 2, -1], [3, 0, -1]], "nearest_image_Å": 12.7}, "run_times": ["a rough start in PBEsol or PBEsol+U, an HSE06 relaxation, and the couplings in HSE06 and then in the three other methods, in VASP (190 atoms): 2,807 s on 16 vCPUs (Intel Xeon).", "a rough start in PBEsol or PBEsol+U and an HSE06 relaxation of the other state, in VASP (190 atoms): 1,717 s on 16 vCPUs (Intel Xeon)."]}